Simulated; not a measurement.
{"formula": "NbVFe4", "space_group": "F-43m", "property": "orbital make-up of the electronic states", "method": {"name": "r²SCAN, with Löwdin's projections of the states", "program": "our DFT code", "known_error": "In our tests on 61 crystals, our DFT code and VASP agreed within 0.05 eV on a centre and 1 point on a share nine times in ten, but another choice of orbitals often changes a share by 10 to 60% of itself, and typically moves a centre by 0.1 eV, or by 0.3 for an early metal's d and 0.7 for a metal's p."}, "notes": ["Our DFT code projects the states on free atoms' orbitals, made orthogonal by Löwdin's method, and our own script averages over energy, so counts and shares are approximate.", "A shell's centre is the mean energy of the middle 80% of its filled states, over all its element's atoms, and its marks are the means around their 10% and 90% points. Its count includes its share of the bonds, so a formally empty shell has one too.", "Energies are from the Fermi level, and states are counted down to −12 eV, or −17 for Nb 4d and V 3d. A shell may have gaps between its marks, so its centre is a mean and needn't be a level. Weight in a distant band can pull a mark far out, and the centre too.", "Densities of states are of both spins, and are converged to about 5%, except beside narrow peaks and in dips. Those at the Fermi level are averaged over about 0.1 eV, so beside a steep edge they take in its tail.", "The rest of the states lies in shells that aren't named, such as most elements' outer s, or in no orbital, as between the atoms. Most metals' empty p shells aren't projected on, so their neighbours' counts and shares take in part of that weight.", "The remaining notes are on the crystal's structure and ground state.", "r²SCAN puts the magnetic metals Cr, Fe and Co too low in energy beside many of their compounds, so one that has been made can seem unstable, most of all where that element is among its competing phases.", "r²SCAN can give a metal moments that are too large, or that the real one lacks, and can choose the wrong order."], "caution": "The crystal's structure or ground state is in some doubt; see the notes after the results.", "values": {"filled_shells": {"Nb 4d": {"electrons_per_atom": 4.4, "centre_eV": -2.75, "lower_mark_eV": -4.8, "upper_mark_eV": -0.7}, "V 3d": {"electrons_per_atom": 3.8, "centre_eV": -2.06, "lower_mark_eV": -4.1, "upper_mark_eV": -0.2}, "Fe 3d": {"electrons_per_atom": 6.8, "centre_eV": -2.65, "lower_mark_eV": -4.5, "upper_mark_eV": -0.9}}, "states_at_the_fermi_level_per_eV_per_atom": 0.97, "mean_states_per_eV_per_atom_in_ranges_from_the_fermi_level": {"−1.5 to 0 eV": 0.91, "−0.3 to 0 eV": 1.18, "0 to 0.3 eV": 0.94, "0 to 1.5 eV": 1.18}, "shares_at_the_fermi_level_percent": {"Fe 3d": 47, "V 3d": 23, "Nb 4d": 17, "the rest": 13}, "states_at_the_fermi_level_per_eV_per_atom_of_its_element": {"Nb 4d": 0.97, "V 3d": 1.32, "Fe 3d": 0.69}}, "structure": {"cell": {"a": 6.784}, "sites": [["Nb", "4a", 0, 0, 0], ["V", "4c", 0.25, 0.25, 0.25], ["Fe", "16e", 0.6248, 0.6248, 0.6248]], "relaxed_in": "r²SCAN", "starting_structure": "a calculated one from the Alexandria database"}, "ground_state": {"method": "r²SCAN", "program": "our DFT code", "energy_above_hull_meV_per_atom": 107, "magnetic_order": "ferrimagnetic", "kind_of_order_is_decided_in_this_method": false}, "notes_on_the_results": {"notes": ["Within 1.5 eV of the Fermi level the density of states, per eV and atom and averaged over about 0.1 eV, is highest (1.80) at the lower end of that range. Within 1.5 eV of the Fermi level it is lowest (0.54) at −1.00 eV.", "The remaining notes are on the crystal's structure and ground state.", "The magnetic order is undecided, since the lowest states are too close to rank with confidence."]}, "run_times": {"this_property": ["Our DFT code, r²SCAN single point with density of states (6 atoms, 9×9×9 k-mesh, 17×17×17 k-mesh for the density of states, spin-polarised): 68 s on 4 vCPUs (AMD EPYC)."]}}